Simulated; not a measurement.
{"formula": "CaMg2CrN4", "space_group": "Pmn2_1", "property": "relaxed structure and formation energy", "method": {"name": "r²SCAN", "program": "dft", "known_error": "On compounds other than oxides and halides in our tests, it missed measured formation enthalpies by 0.06 eV per atom and volumes by 1.6% on average. Its competing phases and elements may have used any of our builds. Put on one zero, their energies agreed within 0.13 meV per atom in nine of ten, but about one magnetic run in fifty ended in another state."}, "notes": ["A learned potential took the relaxation's first steps, and DFT finished it. No distortion of lower symmetry was looked for, except any that an order of spins or orbitals brings, so the crystal may be unstable against one.", "The hull is built from a list of measured and predicted phases of these elements, in the same method. Most of those were relaxed by a learned potential and then loosely by DFT, which in a few left the potential's cell as it was.", "In our tests the cohesive energies of 22 transition metals missed by 0.4 eV per atom on average, and a compound carries its elements' errors in proportion.", "A label such as N1 counts that element's sites, in the structure's order.", "Our list of phases has no other structure of this formula, so none was compared.", "The gap in r²SCAN is typically 20 to 30% too narrow, by our tests."], "values": {"formation_energy_eV_per_atom": -0.953, "energy_above_hull_meV_per_atom": 24, "cohesive_energy_eV_per_atom": 4.47, "band_gap_eV": 1.99, "gap_is_direct": false, "least_direct_gap_eV": 2.16, "density_g_per_cm3": 3.13, "volume_Å3_per_atom": 13.04, "magnetic_order": "none", "dimensions_of_bonding": 3, "is_polar": true, "nearest_neighbours_Å": {"Cr–N": 1.72, "Mg–N": 2.06, "Ca–N": 2.31}, "neighbours": {"Ca": "5 N at 2.31 to 2.75 Å [distorted CaN₅ trigonal bipyramid]", "Mg": "4 N at 2.06 to 2.11 Å [MgN₄ tetrahedron, angles 104 to 120°]", "Cr": "4 N (1 at 1.72, 2 at 1.73 and 1 at 1.78 Å) [CrN₄ tetrahedron]", "N1": "1 Cr at 1.78 Å, 2 Mg at 2.11 Å and 2 Ca at 2.49 and 2.75 Å", "N2": "1 Cr at 1.72 Å, 2 Mg at 2.06 Å and 1 Ca at 2.31 Å", "N3": "1 Cr at 1.73 Å, 2 Mg at 2.07 and 2.08 Å and 1 Ca at 2.35 Å"}, "shortest_distances_of_other_pairs_Å": {"Ca–Cr": 3.14, "Ca–Mg": 3.21, "Mg–Cr": 3.21, "Mg–Mg": 3.25}, "lowest_mixture_of_other_formulas": [{"formula": "Mg3CrN4", "space_group": "Pmn2_1", "share_of_atoms": 0.667, "formation_energy_eV_per_atom": -0.878, "structure_is_from": "Alexandria"}, {"formula": "Ca3CrN4", "space_group": "Pbca", "share_of_atoms": 0.333, "formation_energy_eV_per_atom": -1.176, "structure_is_by_analogy": true}], "energy_above_that_mixture_meV_per_atom": 24}, "structure": {"cell": {"a": 7.018, "b": 5.681, "c": 5.235}, "sites": [["Ca", "2a", 0, 0.1529, 0], ["Mg", "4b", 0.2442, 0.3312, 0.4818], ["Cr", "2a", 0, 0.8096, 0.4691], ["N", "2a", 0, 0.1183, 0.5249], ["N", "2a", 0, 0.7686, 0.1426], ["N", "4b", 0.202, 0.6775, 0.5906]], "relaxed_in": "r²SCAN", "before_relaxation": {"source": "a calculated one from the Alexandria database", "space_group": "Pmn2_1", "cell": {"a": 7.042, "b": 5.748, "c": 5.291}, "sites": [["Ca", "2a", 0, 0.1499, 0], ["Mg", "4b", 0.2441, 0.3322, 0.482], ["Cr", "2a", 0, 0.8102, 0.4703], ["N", "2a", 0, 0.1183, 0.5272], ["N", "2a", 0, 0.7696, 0.1436], ["N", "4b", 0.2035, 0.6777, 0.5916]]}}, "notes_on_the_results": {"notes": ["Through its 5 N, Ca shares edges with 2 Mg and 1 Cr, and corners with 2 Ca (Ca–N–Ca 171°), 6 Mg and 3 Cr. Through its 4 N, Mg shares an edge with 1 Ca, and corners with 3 Ca, 4 Mg (Mg–N–Mg 103 to 121°) and 4 Cr. Through its 4 N, Cr shares an edge with 1 Ca, and corners with 3 Ca and 8 Mg.", "The formation energy is relative to fcc Ca, hcp Mg, antiferromagnetic bcc Cr and N₂ molecules.", "No moments survive from a start with parallel spins.", "The band gap is indirect, from the zone-boundary point k = (0, 0.5, 0) to a point near k = (0.5, 0.33, 0.5). The least direct gap lies at the zone-boundary point k = (0.5, 0.5, 0.5). Here k is in the reciprocal axes of the conventional cell."]}, "run_times": {"relaxation_and_ground_state": ["The learned potential PET-OMat, first guess at the structure, which DFT may not use (16 atoms): 7 s on 4 vCPUs (AMD EPYC).", "r²SCAN single point, 2 runs (16 atoms): 20 s (48 k-points, spin-polarised) and 25 s (200 k-points) on 4 vCPUs (AMD EPYC).", "r²SCAN relaxation (16 atoms, 48 k-points, 5 steps): 17 s on 4 vCPUs (AMD EPYC).", "r²SCAN single point with band energies (16 atoms, 48 k-points, bands at 76 k-points): 17 s on 16 vCPUs (AMD EPYC).", "r²SCAN single point with band energies, 5 runs (16 atoms, 48 k-points): from 9 s (bands at 10 k-points) to 21 s (bands at 37 k-points) on 4 vCPUs (AMD EPYC), summing to 75 s.", "Together these used 14 vCPU-minutes."]}}